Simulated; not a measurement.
{"formula": "RbClO3", "space_group": "R3m", "property": "the electronic and static permittivities, Born charges and optical vibrations at Γ", "method": {"name": "the dielectric response, starting from the crystal as relaxed in HSE06+D3", "program": "our DFT code", "run_in": "HSE06+D3", "as_run": ["Our DFT code calculated the response to a field and the vibrations at Γ by perturbation theory in HSE06+D3, for the relaxed crystal."], "by_quantity": ["birefringence: HSE06+D3, of the electrons alone, at long wavelengths; in size", "refractive index: HSE06+D3, of the electrons alone, at long wavelengths"], "in_general": "Perturbation theory gives the electronic permittivity and, except in most magnets, the Born charges. Where it can't take the ground state's functional, another stands in. Harmonic vibrations give the ions' part. Against measurements, r²SCAN's electronic permittivity was typically 5% off (HSE06's 2%), at worst 31% high or 66% low, and the top frequency 3%. Across 120 crystals, r²SCAN's static permittivity was typically 4% off below 20, and 21% above. Our DFT code gives the electrons' response and force constants. A repeat uses VASP. Our own scripts take slopes where runs give only forces or Berry phases, impose symmetry and sum rules, find the modes, and apply Gonze and Lee's formulas."}, "notes": ["Our DFT code calculated the response to a field and the vibrations at Γ by perturbation theory in HSE06+D3, for the relaxed crystal."], "values": {"electronic_permittivity": 2.34, "static_permittivity": 5.2, "refractive_index": 1.531, "birefringence": 0.109, "lowest_optical_vibration_at_Γ_in_cm⁻¹": 84, "highest_vibration_at_Γ_without_the_longitudinal_shift_in_cm⁻¹": 1000, "highest_vibration_at_Γ_with_the_longitudinal_shift_in_cm⁻¹": 1076}, "structure": {"cell": {"a": 6.022, "c": 8.13}, "sites": [["Rb", "3a", 0, 0, 0], ["Cl", "3a", 0, 0, 0.4727], ["O", "9b", 0.1313, 0.8687, 0.4033]], "relaxed_in": "HSE06+D3", "starting_structure": "a measured one from the Crystallography Open Database"}, "notes_on_the_results": {"notes": ["Electronic permittivity ε∞, with the ions held: 2.45 in the plane of a and b and 2.12 along c, with a mean of 2.34. Well below the gap and above the vibrations, the mean gives a refractive index of 1.531, and the birefringence is 0.109, with the lower index for a field along c.", "Born charges in e, as means over directions: Rb +1.26, Cl +2.33 (principal values +1.13, +2.93 and +2.93), O −1.20 (principal values −2.09, −0.84 and −0.66). For a shift and a field along c they are +1.17, +1.13 and −0.77.", "Static permittivity, with the ions free and the cell held: 5.28 in the plane of a and b and 4.96 along c, with a mean of 5.17. Of the 2.83 that the ions add to the mean, 1.45 comes from the vibration at 106 cm⁻¹ (kinetic energy 49% Rb, 29% O and 22% Cl), 0.90 from that at 84 cm⁻¹ (49% Rb, 29% O and 21% Cl) and 0.25 from that at 1000 cm⁻¹ (62% O and 38% Cl). The polar vibrations' mean frequency, weighted by what each adds and taken over inverse squares, is 103 cm⁻¹.", "Optical vibrations at Γ, without the longitudinal shift, in cm⁻¹: 84*, 106* (×2), 127, 151* (×2), 497* (×2), 633*, 988*, 1000* (×2). Those marked * are infrared-active. The lowest one's kinetic energy is 49% Rb, 29% O and 21% Cl, and the highest one's 62% O and 38% Cl. With the field that a long polar wave brings, the highest frequency in any direction is 1076 cm⁻¹."]}, "run_times": {"this_calculation": ["Our DFT code, HSE06+D3 DFPT Γ-point phonons with their ground state (5 atoms, 108 k-points): 60 s on 16 vCPUs (Intel Xeon).", "Our DFT code, HSE06 single point (5 atoms, 32 k-points): 4 s on 16 vCPUs (AMD EPYC).", "Our DFT code, HSE06 DFPT permittivity and Born charges with their ground state (5 atoms, 32 k-points, 32-point k-mesh for the field's response in a reduced basis, 3×3×3 k-mesh for the exact exchange in that response): 2.6 min on 16 vCPUs (AMD EPYC).", "Together these used 59 vCPU-minutes."]}}